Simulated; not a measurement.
{"formula": "KLiNp2Br8", "space_group": "P-1", "property": "magnetic ground state among collinear orders", "method": {"name": "r²SCAN+U (U = 1 eV on Np)", "program": "dft", "known_error": "Our tests don't give its error for the magnetic order of a compound of Np or Pu, and it can choose the wrong order, or give one to a crystal that really has none."}, "notes": ["The moments are spins alone, and a site's is that within a sphere whose radius is about 0.4 of its atom's shortest bond.", "The values with spin–orbit coupling rest on a further run, with no atom moved and the spins started along c. All the others leave it out. A small change in an actinide's spin doesn't show that the coupling matters little.", "The moments on neptunium are the spins alone, without the orbital moment, which opposes the spin and is usually as large or larger. The real moments on neptunium, and their order, may be quite different, or they may vanish.", "With spin–orbit coupling a gap in r²SCAN+U is usually too narrow, so it needn't be nearer the real one than the gap without."], "caution": "Some of these results are doubtful; see the notes after them.", "values": {"magnetic_order": "ferromagnetic", "kind_of_order_is_decided_in_this_method": false, "net_moment_μB_per_formula_unit": 8.0, "magnetisation_T": 0.22, "site_moments_μB": {"Np": 3.76}, "with_spin_orbit": {"sizes_of_spin_moments_μB": {"Np": 3.64}, "net_spin_moment_μB_per_formula_unit": 7.76}, "without_it_on_the_same_k_points": {"sizes_of_spin_moments_μB": {"Np": 3.76}, "net_spin_moment_μB_per_formula_unit": 8.0}, "list_of_orders": [{"order": "spins opposed in none of the Np–Np pairs at 4.32 Å, none at 4.62 Å, half at 6.78 Å and none at 7.09 Å", "energy_meV_per_magnetic_atom": -0.3}, {"order": "parallel spins", "energy_meV_per_magnetic_atom": 0}, {"order": "spins opposed in none of the Np–Np pairs at 4.32 Å, none at 4.62 Å, none at 6.78 Å and all at 7.09 Å", "energy_meV_per_magnetic_atom": 1.4}, {"order": "spins opposed in none of the Np–Np pairs at 4.32 Å, none at 4.62 Å, all at 6.78 Å and all at 7.09 Å", "energy_meV_per_magnetic_atom": 1.4}, {"order": "spins opposed in all of the Np–Np pairs at 4.32 Å, none at 4.62 Å, all at 6.78 Å and all at 7.09 Å", "energy_meV_per_magnetic_atom": 1.9}]}, "structure": {"cell": {"a": 6.775, "b": 7.088, "c": 8.939, "alpha": 90.49, "beta": 90.76, "gamma": 94.46}, "sites": [["K", "1a", 0, 0, 0], ["Li", "1b", 0, 0, 0.5], ["Np", "2i", 0.4994, 0.4992, 0.2583], ["Br", "2i", 0.2358, 0.1659, 0.287], ["Br", "2i", 0.2394, 0.1639, 0.721], ["Br", "2i", 0.2682, 0.6562, 0.4989], ["Br", "2i", 0.2789, 0.6401, 0.9987]], "relaxed_in": "r²SCAN+U (U = 1 eV on Np)", "starting_structure": "a calculated one from the Alexandria database"}, "ground_state": {"method": "r²SCAN+U", "program": "dft", "energy_above_hull_meV_per_atom": 68}, "notes_on_the_results": {"notes": ["By their coarse meshes of k-points, the list's energies can be several meV off.", "The magnetic order is undecided, since the lowest states are too close to rank with confidence. One of them has opposed spins and no net moment, and the values are for another.", "This is the lowest state found from 17 collinear starts. The list's distances and energies, per Np, are from rougher runs with fewer k-points, on the structure relaxed from parallel spins. With the full k-points, and relaxed only where that promised a gain, the best other state of short period (spins opposed in none of the pairs at 4.32 Å, none at 4.62 Å, none at 6.78 Å and all at 7.09 Å) lies 0.1 meV per Np higher. An order that turns over less often, as with two layers up and two down, or unevenly, as with one spin in four, lies closer to parallel spins, at 0.0 meV per Np with the full k-points, but isn't counted as the best other state. In the rougher runs, an opposed order at +2.2 meV per Np has a gap in r²SCAN+U that is 0.22 eV wider than parallel spins'. The list leaves out further states, from +1.4 up.", "The electrons with a U may settle in several states, and this is the lowest that a search found in this cell. An order of f orbitals can distort a crystal far more here than it really does."]}}